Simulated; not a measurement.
{"formula": "Ru2TiGe", "space_group": "Fm-3m", "property": "relaxed structure and ground state", "method": {"name": "PBE", "program": "dft", "in_general": "The crystal is relaxed with density functional theory in a plane-wave PAW code, using PBE, a GGA functional, with spin. DFT starts from a learned potential's guess (PET-MAD or PET-OMat) where that lies near the starting structure, and from the starting structure too where the guess goes far. A few collinear magnetic orders are tried wherever a moment survives, and the relaxation keeps the starting symmetry unless such an order lowers it. All this is at 0 K, for perfectly ordered crystals, without zero-point energy, spin–orbit coupling, a Hubbard U or long-range dispersion forces."}, "values": {"volume_Å3_per_atom": 14.05, "density_g_per_cm3": 9.53, "formation_energy_eV_per_atom": -0.681, "band_gap_eV": 0.0, "magnetic_order": "none"}, "structure": {"cell": {"a": 6.081}, "sites": [["Ru", "8c", 0.25, 0.25, 0.25], ["Ti", "4a", 0, 0, 0], ["Ge", "4b", 0.5, 0.5, 0.5]], "relaxed_in": "PBE", "starting_structure": "a calculated one from the Materials Cloud three-dimensional crystals database, as copied in the data set Massive Atomic Diversity", "before_relaxation": {"space_group": "Fm-3m", "cell": {"a": 6.007}, "sites": [["Ru", "8c", 0.25, 0.25, 0.25], ["Ti", "4a", 0, 0, 0], ["Ge", "4b", 0.5, 0.5, 0.5]]}}, "notes_on_the_results": {"notes": ["Relaxed Ru₂TiGe: space group Fm-3m, 4 atoms in the primitive cell, 14.05 Å³ per atom, 9.53 g/cm³", "Neighbours: Ru has 4 Ti at 2.63 Å, 4 Ge at 2.63 Å and 6 Ru at 3.04 Å. Ti has 8 Ru at 2.63 Å and 6 Ge at 3.04 Å. Ge has 8 Ru at 2.63 Å and 6 Ti at 3.04 Å.", "Formation energy: −0.681 eV per atom, from hcp Ru (space group P6_3/mmc), hcp Ti (space group P6_3/mmc) and Ge (space group Fd-3m).", "Magnetism: no moments. No lower state came from starting with parallel spins.", "Band gap (PBE): none, as the valence and conduction bands overlap, by at least 0.12 eV. The density of states at the Fermi level, averaged over about 0.1 eV, is 0.03 per eV per atom."]}, "run_times": {"this_calculation": ["PBE single point, 4 runs (4 atoms): from 3 s (6×6×6 k-mesh, spin-polarised) to 4 s (8×8×8 k-mesh, spin-polarised, light settings) on 4 vCPUs (AMD EPYC), summing to 13 s.", "PBE relaxation, 2 runs (4 atoms): 4 s (9×9×9 k-mesh, 5 steps) and 8 s (16×16×16 k-mesh, 4 steps) on 4 vCPUs (AMD EPYC).", "PBE single point with band energies, 3 runs (4 atoms, 9×9×9 k-mesh): from 3 s (bands at 132 k-points) to 6 s (bands at 413 k-points) on 4 vCPUs (AMD EPYC), summing to 12 s.", "Together these used 2.5 vCPU-minutes."]}}